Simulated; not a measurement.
{"formula": "Zr3PoCl7", "space_group": "P1", "property": "electric field gradients and quadrupole couplings", "method": {"name": "r²SCAN+rVV10", "program": "dft", "known_error": "In our tests on 74 crystals, none a known magnet or with a U, 83 quadrupole couplings lay typically 10% from the measured ones, but small ones can be far off, and in four salts with nearly degenerate d orbitals Fe's Mössbauer splittings were mostly 1.6 to 3 times too large."}, "notes": ["The gradients are for atoms at rest. Vzz is the tensor's principal value of largest size. A coupling is the size of eQVzz/h, for the isotope's tabulated quadrupole moment Q (Stone, IAEA, INDC(NDS)-0833, 2021). A site's number counts its element's sites in the structure's order.", "Spin–orbit coupling is left out, which can move the gradients at and beside Po. In our tests it moved some heavy elements' by next to nothing, and Bi's in Bi₂Se₃ by over half.", "We haven't compared a gradient at Po with measurement, so the known error doesn't cover it.", "The gradients are those of the magnetic state, whose order, uneven filling of the orbitals or slight distortion can give a site a gradient or an asymmetry that the structure's symmetry forbids. Where it makes a site's atoms differ, the largest is given. An NQR line leaves out the hyperfine field of that order, which would split it.", "The remaining notes are on the crystal's structure and ground state.", "Nearly all the compounds of Po from which the hull is built are copies of like elements' compounds, so a missing competing phase is likelier than usual.", "Without a U, the gap in r²SCAN+rVV10 of a compound with moments on an open d shell can be several times too narrow.", "r²SCAN+rVV10 can choose the wrong magnetic order, or give one to a crystal that really has none."], "caution": "Some of these results are doubtful; see the notes after them.", "values": {"sites": {"Zr1": {"Vzz_1e21_V_per_m2": -3.86, "asymmetry": 0.88, "isotope": "91Zr", "quadrupole_coupling_size_MHz": 16.4, "highest_NQR_line_MHz": 4.43}, "Zr2": {"Vzz_1e21_V_per_m2": -3.81, "asymmetry": 0.97, "isotope": "91Zr", "quadrupole_coupling_size_MHz": 16.2, "highest_NQR_line_MHz": 4.31}, "Zr3": {"Vzz_1e21_V_per_m2": -3.38, "asymmetry": 0.25, "isotope": "91Zr", "quadrupole_coupling_size_MHz": 14.4, "highest_NQR_line_MHz": 4.26}, "Po": {"Vzz_1e21_V_per_m2": 12.6, "asymmetry": 0.66}, "Cl1": {"Vzz_1e21_V_per_m2": -5.67, "asymmetry": 0.86, "Vzz_axis": "at 86° to its shortest bond (to Zr)", "isotope": "35Cl", "quadrupole_coupling_size_MHz": 11.2, "highest_NQR_line_MHz": 6.25}, "Cl2": {"Vzz_1e21_V_per_m2": 5.59, "asymmetry": 0.98, "isotope": "35Cl", "quadrupole_coupling_size_MHz": 11.0, "highest_NQR_line_MHz": 6.34}, "Cl3": {"Vzz_1e21_V_per_m2": 5.66, "asymmetry": 0.97, "Vzz_axis": "along b", "isotope": "35Cl", "quadrupole_coupling_size_MHz": 11.2, "highest_NQR_line_MHz": 6.4}, "Cl4": {"Vzz_1e21_V_per_m2": -4.74, "asymmetry": 0.11, "Vzz_axis": "at 86° to its shortest bond (to Zr)", "isotope": "35Cl", "quadrupole_coupling_size_MHz": 9.37, "highest_NQR_line_MHz": 4.7}, "Cl5": {"Vzz_1e21_V_per_m2": -4.84, "asymmetry": 0.1, "Vzz_axis": "at 85° to its shortest bond (to Zr)", "isotope": "35Cl", "quadrupole_coupling_size_MHz": 9.56, "highest_NQR_line_MHz": 4.79}, "Cl6": {"Vzz_1e21_V_per_m2": -2.98, "asymmetry": 0.02, "Vzz_axis": "at 51° to its shortest bond (to Zr)", "isotope": "35Cl", "quadrupole_coupling_size_MHz": 5.88, "highest_NQR_line_MHz": 2.94}, "Cl7": {"Vzz_1e21_V_per_m2": -5.89, "asymmetry": 0.09, "Vzz_axis": "at 83° to its shortest bond (to Zr)", "isotope": "35Cl", "quadrupole_coupling_size_MHz": 11.6, "highest_NQR_line_MHz": 5.83}}}, "structure": {"cell": {"a": 6.835, "b": 7.227, "c": 7.234, "alpha": 61.1, "beta": 88.53, "gamma": 88.69}, "sites": [["Zr", "1a", 0, 0, 0], ["Zr", "1a", 0.0004, 0.4542, 0.5444], ["Zr", "1a", 0.9914, 0.444, 0.9912], ["Po", "1a", 0.3264, 0.2872, 0.8289], ["Cl", "1a", 0.1876, 0.801, 0.3448], ["Cl", "1a", 0.1904, 0.3072, 0.3296], ["Cl", "1a", 0.1898, 0.7844, 0.8539], ["Cl", "1a", 0.7611, 0.1359, 0.1802], ["Cl", "1a", 0.7638, 0.6344, 0.6821], ["Cl", "1a", 0.7839, 0.6366, 0.1829], ["Cl", "1a", 0.789, 0.1299, 0.6764]], "relaxed_in": "r²SCAN+rVV10", "starting_structure": "a guess, made by putting other elements into another crystal's structure, with its cell estimated from like compounds, by learned potentials and a fit to DFT's volumes"}, "ground_state": {"method": "r²SCAN+rVV10", "program": "dft", "energy_above_hull_meV_per_atom": 14, "magnetic_order": "antiferromagnetic"}, "notes_on_the_results": {"notes": ["By Löwdin's projections, Cl1's p orbital along the axis of Vzz holds 1.87 electrons, and the two across it 1.77 each on average; Cl3's p orbital along the axis of Vzz holds 1.73 electrons, and the two across it 1.85 each on average; Cl7's p orbital along the axis of Vzz holds 1.85 electrons, and the two across it 1.76 each on average. These counts move charge from anions to cations, so they compare only between sites with like neighbours, and to about 0.03 electron. In our tests an imbalance of under 0.2 electron followed the gradient poorly.", "Where the asymmetry is near 1, Vzz's sign and axis say little.", "The remaining notes are on the crystal's structure and ground state.", "The crystal's structure is within 0.1 Å of space group Cm.", "The crystal's relaxation began in space group P3m1 with 11 atoms in the primitive cell, and didn't keep that symmetry."]}, "run_times": {"this_property": ["r²SCAN+rVV10 single point with electric field gradients (22 atoms, 72 k-points, spin-polarised): 2.2 min on 16 vCPUs (AMD EPYC).", "r²SCAN+rVV10 single point (22 atoms, 72 k-points, spin-polarised): 5.6 min on 16 vCPUs (Intel Xeon).", "Together these used 2.1 vCPU-hours."]}}